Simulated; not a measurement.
{"formula": "Fe3TiO6", "space_group": "P1", "property": "lattice thermal conductivity", "of": {"temperature_K": 300}, "method": {"name": "the phonons' Boltzmann equation with three-phonon, four-phonon and isotope scattering but none by spins, and wave-like tunnelling between branches, on forces from r²SCAN+U", "program": "The DFT code, phono3py 4.13 and FourPhonon 1.3, with our own scripts for the force constants", "known_error": "Our test against measurement left out runs that failed such a check."}, "notes": ["The crystal is taken as perfectly ordered, and any mixing of its elements on one kind of site, as in a solid solution, would usually lower the conductivity, and greatly if their masses differ widely.", "The forces are those of the ferrimagnetic state that was calculated, at 0 K. Heat that the spins carry is left out, and so is their scattering of phonons. That scattering would lower the lattice's part, above all where the spins are disordered. In our test at 300 K, MnF₂, MnO and MnTe, and NiO and Fe₂O₃ with a U, came out at 0.7 to 1.4 times their measured conductivities, but Cr₂O₃ at 3.4 times.", "An element's sites are numbered in the order in which the structure lists them.", "Wavevectors q are in the reciprocal axes of the conventional cell.", "The remaining notes are on the crystal's structure and ground state.", "In our tests on oxides, the gap in r²SCAN with a U missed measured ones by 0.5 eV on average, and was about as often too wide as too narrow.", "r²SCAN+U can choose the wrong magnetic order, or give one to a crystal that really has none.", "With a U, an order of the d orbitals can distort a crystal far more than it really does."], "caution": "Some of these results are doubtful; see the notes after them.", "values": {"conductivity_W_per_m_K": null}, "structure": {"cell": {"a": 5.073, "b": 5.089, "c": 5.433, "alpha": 116.62, "beta": 90.93, "gamma": 119.75}, "sites": [["Fe", "1a", 0, 0, 0], ["Fe", "1a", 0.2185, 0.433, 0.6345], ["Fe", "1a", 0.7194, 0.4384, 0.1285], ["Ti", "1a", 0.5087, 0.0146, 0.5096], ["O", "1a", 0.1246, 0.5553, 0.3323], ["O", "1a", 0.3282, 0.2333, 0.8158], ["O", "1a", 0.4211, 0.215, 0.3218], ["O", "1a", 0.5992, 0.9127, 0.8181], ["O", "1a", 0.7941, 0.9155, 0.3329], ["O", "1a", 0.9122, 0.4987, 0.8107]], "relaxed_in": "r²SCAN+U (U = 2.5 eV on Fe and 1.4 eV on Ti)", "starting_structure": "a calculated one from the Materials Project"}, "ground_state": {"method": "r²SCAN+U", "program": "dft", "energy_above_hull_meV_per_atom": 20, "magnetic_order": "ferrimagnetic"}, "notes_on_the_results": {"notes": ["Those differ slightly, which adds to the error of any difference between the runs, and can by itself fail a check.", "The conductivity isn't settled, since the fitted force constants miss the cubic forces by 33.8%, where the limit is 25%. That is a failure of the fit, which in a magnet or a metal can come of the electrons changing their state as the atoms move.", "The solution itself came to 6.64 W/(m K), as a mean over directions. That and the figures below may be far off, and count as no values. The force constants were fitted to the forces in 292 randomly displaced supercells, with Born charges found by perturbation theory with PBEsol+U, on the crystal as relaxed in that, with a U of 3.5 eV on Fe.", "By direction, the solution came to 7.46 W/(m K) along a, 6.76 along b and 6.36 along c, and its principal values are 5.98, 6.28 and 7.68. The lowest lies 26° from the normal to a and b.", "The heat capacity is 3.10 MJ/(m³ K). In displacements as large as classical thermal motion's, the cubic forces are 17% of the harmonic ones. The strongest bonds set that figure, which says little of a loosely held atom. Over all the modes, most of which carry little heat, the phonons' widths are on average 2.8% of their frequencies. Four-phonon collisions make 6% of the scattering of those that carry the heat.", "Half of the heat is carried by phonons below 75 cm⁻¹, and nine tenths below 203, in a spectrum that reaches 700. Half is carried by free paths of over 37 nm, in modes that hold 0.50% of the heat capacity. Half is carried by phonons that are faster than 3.8 km/s, and half by those that live longer than 8.0 ps. These medians follow whichever modes still carry the heat, so more scattering can raise them.", "By frequency, 18% of the heat is carried below 50 cm⁻¹, and from there, in steps of 25 cm⁻¹, the shares are 32, 15, 13, 4, 3, 4, 4 and 2%, with 5% above 250. By branch, counted from the lowest at each wavevector, the first 6 carry 19, 32, 31, 2, 2 and 3%, and the other 24 together 12%.", "These are the 8 modes with the largest shares of the heat on this mesh of 1,089 wavevectors, each with its number of equivalent wavevectors, its frequency, speed and lifetime, and their joint share: branch 3 at q = (1/11, −1/11, 0), ×2, 59 cm⁻¹, 8.1 km/s, 30 ps, 4.1%; branch 3 at q = (1/11, 0, 0), ×2, 61 cm⁻¹, 8.2 km/s, 28 ps, 3.9%; branch 3 at q = (0, 0, 1/9), ×2, 60 cm⁻¹, 7.3 km/s, 31 ps, 3.7%; branch 3 at q = (0, 1/11, −1/9), ×2, 59 cm⁻¹, 7.4 km/s, 20 ps, 2.4%; branch 2 at q = (0, 1/11, 0), ×2, 35 cm⁻¹, 4.3 km/s, 49 ps, 1.9%; branch 2 at q = (1/11, 0, −1/9), ×2, 39 cm⁻¹, 4.2 km/s, 48 ps, 1.8%; branch 1 at q = (1/11, −1/11, 1/9), ×2, 35 cm⁻¹, 4.2 km/s, 42 ps, 1.5%; branch 2 at q = (1/11, −1/11, 1/9), ×2, 39 cm⁻¹, 4.0 km/s, 41 ps, 1.4%. The modes nearest Γ also stand for the longer waves that the mesh misses, so their shares, and those of the lowest frequencies, depend on the mesh.", "It would be 6% higher without four-phonon scattering, the same with one isotope of each element, and the same by relaxation times. Tunnelling between modes gives 8% of it, or 0.53 W/(m K), which is left out of the shares of the heat above. Our own correction for the longest sound waves, which phono3py's mesh samples poorly, gives 15% of the conductivity. In grains of 100 nm, whose walls scatter every phonon, it is 4.51 W/(m K), or 68% as much. That includes 0.54 W/(m K) of tunnelling, which was calculated again with the walls' scattering added to the modes' widths. Of the heat in those grains, tunnelling aside, half is carried below 99 cm⁻¹ and nine tenths below 226, and the lowest three branches carry 73%. With tunnelling, the conductivity within such a grain is 5.00 W/(m K) along a, 4.59 along b and 4.37 along c. Tunnelling isn't calculated again for the mean values without four-phonon scattering and with one isotope of each element, but is held at 0.53 W/(m K).", "By the fitted force constants, the lowest optical mode at Γ is 157 cm⁻¹, with 83% of its kinetic energy on Fe (41% on Fe1 and 26% on Fe3) and 12% on Ti; and the lowest mode of the waves that double the cell, at q = (0, 0, 1/2), is 101 cm⁻¹, moving the atoms mostly along b, with 51% of its kinetic energy on Fe (26% on Fe2 and 20% on Fe3), 26% on Ti and 22% on O. A mode can be low because its atoms are heavy, so these shares needn't show which atom is held most loosely.", "A separate calculation of its harmonic spectrum, by frozen waves, found no imaginary mode at its own wavevectors.", "The remaining notes are on the crystal's structure and ground state.", "The crystal's relaxation began in space group R3 with 10 atoms in the primitive cell, and didn't keep that symmetry."]}, "run_times": {"this_property": ["Drawing of randomly displaced supercells: 3 s on 4 vCPUs (Intel Xeon).", "r²SCAN+U single point, 297 runs (spin-polarised): from 15 s (30 atoms, 18 k-points) to 3.9 min (50 atoms, 12 k-points) on 16 vCPUs (AMD EPYC), summing to 3.4 h.", "r²SCAN+U single point, 3 runs (spin-polarised): from 2.1 min (50 atoms, 12 k-points) to 20 min (50 atoms, 16 k-points) on 16 vCPUs (AMD EPYC), summing to 28 min.", "PBEsol+U single point, 4 runs (10 atoms, spin-polarised): from 9 s (48 k-points, light settings) to 26 s (100 k-points) on 4 vCPUs (AMD EPYC), summing to 65 s.", "PBEsol+U single point (10 atoms, 384 k-points, spin-polarised): 28 s on 16 vCPUs (AMD EPYC).", "PBEsol+U search for the lowest filling of the orbitals, 2 runs (10 atoms, 3×3×3 k-mesh, spin-polarised, light settings): 12 to 22 s each on 4 vCPUs (AMD EPYC).", "PBEsol+U relaxation, 2 runs (10 atoms, spin-polarised): 31 s (448 k-points, 2 steps) and 36 s (210 k-points, 8 steps) on 16 vCPUs (AMD EPYC).", "PBEsol+U single point with band energies, 3 runs (10 atoms, 448 k-points, spin-polarised): from 18 s (bands at 15 k-points) to 32 s (bands at 657 k-points) on 16 vCPUs (AMD EPYC), summing to 75 s.", "PBEsol+U DFPT permittivity and Born charges with their ground state (10 atoms, 6×6×6 k-mesh, 6×6×6 k-mesh for the field's response in a reduced basis, 640-point k-mesh for the sum of the electric susceptibility, spin-polarised): 3.5 min on 16 vCPUs (AMD EPYC).", "phono3py and FourPhonon, phonon Boltzmann transport with three-phonon scattering and randomly sampled four-phonon processes, after a fit of force constants to given forces (10 atoms, 1,089 three-phonon q-points): 26 min on 16 vCPUs (AMD EPYC).", "Together these used 71 vCPU-hours."]}}